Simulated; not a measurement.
{"formula": "C12H10O2PbS2", "space_group": "P2_1/c", "property": "relaxed structure and formation energy", "method": {"name": "r²SCAN+rVV10", "program": "dft", "known_error": "On molecular and organic crystals with hydrogen in our tests, none with a Hubbard U, it put 14 formation energies 0.1 eV per atom below their measured enthalpies, and made volumes 5% too small, on average. Its competing phases and elements may have used one too. Put on one zero, their energies agreed within 0.13 meV per atom in nine of ten, but about one magnetic run in fifty ended in another state."}, "notes": ["The values with spin–orbit coupling rest on a further run, with no atom moved. All the others leave it out.", "The hull is built from a list of measured and predicted phases of these elements, in the same method. Most of those were relaxed by a learned potential and then loosely by DFT, which in a few left the potential's cell as it was.", "Without spin–orbit coupling, which lowers free atoms of Tl, Pb, Bi and Po, the cohesive energy is too high.", "The formation energy leaves out zero-point energy, which matters with so much hydrogen.", "An organic compound can lie far above the hull and still keep, since its bonds change only over high barriers.", "The groups are judged by their atoms' distances, and leave out bonds to metals.", "A label such as H1 counts that element's sites, in the structure's order.", "The formation energy is relative to fcc Pb, H₂ molecules, graphite, O₂ molecules and orthorhombic S₈.", "Our list of phases has no other structure of this formula, so none was compared.", "Without spin–orbit coupling, the gap in r²SCAN+rVV10 of a compound of Pb, Bi or Po can be far wider than the real one, as it is in PbTe and Bi₂Te₃.", "With spin–orbit coupling a gap in r²SCAN+rVV10 is usually too narrow, so it needn't be nearer the real one than the gap without."], "caution": "Some of these results are doubtful; see the notes after them.", "values": {"formation_energy_eV_per_atom": -0.174, "energy_above_hull_meV_per_atom": 184, "cohesive_energy_eV_per_atom": 5.02, "band_gap_eV": 1.37, "gap_is_direct": false, "least_direct_gap_eV": 1.58, "density_g_per_cm3": 2.65, "volume_Å3_per_atom": 10.62, "magnetic_order": "none", "formation_energy_with_spin_orbit_eV_per_atom": -0.165, "band_gap_with_spin_orbit_eV": 1.11, "least_direct_gap_with_spin_orbit_eV": 1.34, "covalent_groups_of_non_metals_per_formula_unit": {"C6H5OS": 2}, "dimensions_of_bonding": 2, "is_polar": false, "nearest_neighbours_Å": {"H–O": 0.98, "H–C": 1.08, "C–O": 1.37, "C–C": 1.39, "C–S": 1.77, "Pb–S": 3.01}, "neighbours": {"Pb": "6 S (2 at 3.01, 2 at 3.03 and 2 at 3.05 Å)", "H1, H2, H3 and H4": "1 C at 1.08 Å", "H5": "1 O at 0.98 Å, facing 1 O at 1.80 Å (O–H···O 174°)", "C1": "2 C at 1.40 Å (119° apart) and 1 S at 1.77 Å", "C2, C3, C4 and C5": "1 H at 1.08 Å and 2 C at 1.39 to 1.40 Å (C–C–C 120 to 121°)", "C6": "1 O at 1.37 Å and 2 C at 1.39 Å", "O": "1 H at 0.98 Å and 1 C at 1.37 Å", "S": "1 C at 1.77 Å and 3 Pb (1 at 3.01, 1 at 3.03 and 1 at 3.05 Å)"}, "lowest_mixture_of_other_formulas": [{"formula": "C", "share_of_atoms": 0.389}, {"formula": "CH4", "space_group": "I-43m", "share_of_atoms": 0.278, "formation_energy_eV_per_atom": -0.258, "structure_is_from": "the Materials Project"}, {"formula": "H2O", "space_group": "R-3", "share_of_atoms": 0.222, "formation_energy_eV_per_atom": -1.067, "structure_is_from": "the Materials Project"}, {"formula": "PbS", "space_group": "Fm-3m", "share_of_atoms": 0.074, "formation_energy_eV_per_atom": -0.671, "structure_is_from": "the Materials Project"}, {"formula": "S", "share_of_atoms": 0.037}], "energy_above_that_mixture_meV_per_atom": 184}, "structure": {"cell": {"a": 14.987, "b": 5.11, "c": 7.554, "beta": 97.71}, "sites": [["Pb", "2a", 0, 0, 0], ["H", "4e", 0.1932, 0.1408, 0.7084], ["H", "4e", 0.2325, 0.6422, 0.5048], ["H", "4e", 0.3529, 0.1419, 0.6652], ["H", "4e", 0.3927, 0.6445, 0.4637], ["H", "4e", 0.491, 0.335, 0.7531], ["C", "4e", 0.2007, -0.0009, 0.3576], ["C", "4e", 0.2364, 0.2985, 0.7645], ["C", "4e", 0.2581, 0.7008, 0.9295], ["C", "4e", 0.3267, 0.2975, 0.741], ["C", "4e", 0.3485, 0.7001, 0.9072], ["C", "4e", 0.3828, 0.0013, 0.3126], ["O", "4e", 0.4719, -0.0083, 0.2892], ["S", "4e", 0.0853, 0.502, 0.8846]], "relaxed_in": "r²SCAN+rVV10", "before_relaxation": {"source": "a measured one from the Crystallography Open Database", "space_group": "P2_1/c", "cell": {"a": 15.121, "b": 5.2, "c": 7.633, "beta": 95.54}, "sites": [["Pb", "2a", 0, 0, 0], ["H", "4e", 0.1852, 0.1185, 0.7134], ["H", "4e", 0.2488, 0.6871, 0.4431], ["H", "4e", 0.3338, 0.0665, 0.6499], ["H", "4e", 0.3975, 0.7393, 0.3798], ["H", "4e", 0.4859, 0.233, 0.7116], ["C", "4e", 0.2031, 0.029, 0.334], ["C", "4e", 0.2283, 0.249, 0.747], ["C", "4e", 0.2661, 0.661, 0.884], ["C", "4e", 0.3166, 0.218, 0.71], ["C", "4e", 0.3543, 0.63, 0.846], ["C", "4e", 0.3795, 0.091, 0.259], ["O", "4e", 0.469, 0.135, 0.262], ["S", "4e", 0.078, 0.546, 0.8758]]}}, "measured": ["Measured at 293 K: a = 15.121 Å, b = 5.200 Å, c = 7.633 Å and β = 95.54° (Li et al., Catalysis Science & Technology, 2022; COD 1567179). The relaxed volume is 4.0% smaller. In the measured cell, the relaxed fractional coordinates put the farthest atom 0.82 Å from its measured place."], "notes_on_the_results": {"notes": ["DFT reaches this structure both by itself and after a learned potential has taken the relaxation's first steps. No distortion of lower symmetry was looked for, except any that an order of spins or orbitals brings, so the crystal may be unstable against one.", "The crystal's relaxation moved far from the starting structure.", "Through its 6 S, Pb shares edges with 6 Pb. That count leaves out C and O.", "The strongest bonds, judged by their lengths, form layers, and the shortest contact between those is H–O at 1.80 Å. Between atoms other than H it is O–O at 2.78 Å.", "No moments survive from a start with parallel spins.", "The band gap is indirect, from the zone-boundary point k = (0.5, 0.5, 0) to Γ. The least direct gap lies at the zone-boundary point k = (0.5, 0, 0). Here k is in the reciprocal axes of the conventional cell."]}, "run_times": {"relaxation_and_ground_state": ["The learned potential PET-MAD, first guess at the structure, which DFT may not use (54 atoms): 39 s on 4 vCPUs (AMD EPYC).", "r²SCAN+rVV10 single point, 3 runs (54 atoms): from 9 s (12 k-points) to 15 s (18 k-points, spin-polarised) on 16 vCPUs (AMD EPYC), summing to 35 s.", "r²SCAN+rVV10 relaxation, 5 runs (54 atoms): from 10 s (18 k-points, 2 steps) to 32 s (64 k-points, 2 steps) on 16 vCPUs (AMD EPYC), summing to 98 s.", "r²SCAN+rVV10 single point with band energies, 2 runs (54 atoms, 18 k-points): 11 s (bands at 24 k-points) and 15 s (bands at 55 k-points) on 16 vCPUs (AMD EPYC).", "r²SCAN+rVV10+SOC single point with band energies, 2 runs (54 atoms, 12 k-points): 26 s (bands at 12 k-points) and 32 s (with a search for the band edges over many further k-points) on 16 vCPUs (AMD EPYC).", "Together these used 60 vCPU-minutes."]}}